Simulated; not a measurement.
{"formula": "YNbO4", "space_group": "I4_1/a", "property": "point defect", "of": {"defect": "Nb vacancy"}, "method": {"name": "r²SCAN supercell at one k-point, searched from several starting structures in PBEsol, relaxed in VASP, given its energies by single points in our DFT code, corrected for its size, and set against HSE06's band edges", "program": "VASP 6.6.1 for the supercells' structures, with our DFT code for their energies, our DFT code for the band edges and the permittivity, our DFT code for the search for higher spins, and pydefect 0.10.1 for the correction", "known_error": "This sort of defect wasn't checked systematically, but donors' levels deeper than 0.1 eV were 0.4 eV from measured ones on average, and anion vacancies' 0.6 eV; formation energies were 0.5 eV off for Schottky and Frenkel pairs, nearly all in halides, and a like calculation of neutral oxygen vacancies was 0.8 eV off. All those tests but the oxygen vacancies' had VASP's energies for the supercells, and not our DFT code's. For those energies the cells weren't relaxed again in our DFT code, which would usually change the energies only slightly."}, "notes": ["Charges from +3 to −5 were calculated, in a supercell of 60 atoms whose images lie 9.9 Å apart. There, at one mean-value k-point, away from Γ, VASP relaxed 57 defect structures with PBEsol, and then, with r²SCAN, the best at each charge that the defect held. A relaxation stops, often at its first step in the second functional, once it is predicted to gain under 4 meV more in the first or 8 meV in the second, and that gain is counted. One that runs out of steps may have up to 50 meV left. The size correction (after Kumagai and Oba) uses a static permittivity of 14 to 21 by axis.", "The remaining notes are on the crystal's structure and ground state.", "A measured crystal that otherwise matches it is reported with a distortion to a lower symmetry, which the calculated one lacks.", "In a wide-gap oxide of Ti, V, Nb, Ta, Mo or W, the gap in r²SCAN is typically 0 to 15% below the measured edge of absorption, by our tests."], "caution": "Some of these results are doubtful; see the notes after them.", "structure": {"origin_choice": 2, "cell": {"a": 5.198, "c": 10.983}, "sites": [["Y", "4a", 0, 0.25, 0.125], ["Nb", "4b", 0, 0.25, 0.625], ["O", "16f", 0.1774, 0, 0.2853]], "relaxed_in": "r²SCAN", "starting_structure": "a calculated one from the Materials Project"}, "values": {"host_band_gap_eV": 5.46, "stable_charges": null, "transition_levels": [{"charges": "+3/+2", "above_valence_band_eV": null, "below_conduction_band_eV": null}, {"charges": "+2/+1", "above_valence_band_eV": 1.56, "below_conduction_band_eV": 3.89}, {"charges": "+1/0", "above_valence_band_eV": 1.88, "below_conduction_band_eV": 3.57}, {"charges": "0/-1", "above_valence_band_eV": 2.07, "below_conduction_band_eV": 3.39}, {"charges": "-1/-2", "above_valence_band_eV": 2.33, "below_conduction_band_eV": 3.13}, {"charges": "-2/-3", "above_valence_band_eV": null, "below_conduction_band_eV": null}, {"charges": "-3/-5", "above_valence_band_eV": null, "below_conduction_band_eV": null}], "formation_energy_with_fermi_level_at_valence_band_top_eV": {"+3": null, "+2": 2.33, "+1": 3.89, "0": 5.77, "-1": 7.84, "-2": 10.17, "-3": null, "-5": null}, "formation_energy_with_fermi_level_in_mid_gap_eV": null, "growth_for_these_energies": {"favours_the_defect": "most", "chemical_potentials_from_elements_at_0_K_eV": {"Nb": -8.31}, "in_equilibrium_with": ["O₂ gas at 1000 K and 1 bar", "solid Y₁₁Nb₃O₂₄ (structure by analogy)"]}, "opposite_growth": {"chemical_potentials_from_elements_at_0_K_eV": {"Nb": -0.24}, "in_equilibrium_with": ["solid Y₁₁Nb₃O₂₄ (structure by analogy)", "solid YNb₃O₆ from our own calculations"], "adds_to_formation_energy_eV": 8.07}, "unpaired_electrons": {"+3": 2, "+2": 1, "+1": 2, "0": 1, "-1": 2, "-2": 1, "-3": 0, "-5": 0}}, "ground_state": {"method": "r²SCAN", "program": "our DFT code", "energy_above_hull_meV_per_atom": 0, "magnetic_order": "none"}, "notes_on_the_results": {"notes": ["Aligned by the mean electrostatic potential, HSE06's valence-band top lies 0.71 eV below r²SCAN's, and its conduction-band bottom 0.44 eV above r²SCAN's, whose gap is 4.31 eV with the supercell's settings. Unless it is said below, a deep level stays put while those edges move, so its depth changes by that edge's shift.", "The formation energies and levels are from single points in our DFT code with r²SCAN, at the same k-point, on the structures that VASP relaxed: the perfect cell's and the defect's at charges of +3, +2, +1, 0, −1, −2, −3, −4 and −5, and also as the trapped hole distorts it. The elements' energies are our DFT code's too, as the chemical potentials are. The structures, the spins, the orbitals that decide which states count and the relaxation that follows a capture are VASP's. So are r²SCAN's own gap and band edges above.", "At a charge of −5, its 4 nearest O (at first 1.87 Å away) move about 0.3 Å outwards. At a charge of −2, with one unpaired electron and 92% of the atoms' spin on two O, one O atom nearby moves 1.3 Å, and then has 1 O at 1.33 Å, while one other O atom moves 0.7 Å. At a charge of −1, with two unpaired electrons and 87% of the atoms' spin on two O, one O atom nearby moves 1.8 Å, into the empty site, and then has 1 O at 1.23 Å. At a charge of 0, with one unpaired electron and 73% of the atoms' spin on two O, one O atom nearby moves 2.1 Å, into the empty site, and then has 2 O at 1.33 to 1.39 Å. At a charge of +1, with two unpaired electrons and 93% of the atoms' spin on four O, one O atom nearby moves 1.2 Å, and then has 1 O at 1.32 Å, while 3 other O atoms move 0.7 to 1.2 Å, and 4 atoms have between them formed 2 O–O bonds of 1.32 Å.", "Where a closed shell's last filled and first empty orbitals lay close in energy and were at least partly localised, our DFT code relaxed it in r²SCAN both without spin and as a triplet. For the charge of +3, where they lay 0.18 eV apart, the triplet was then relaxed in VASP too, and there it lies 0.37 eV lower than the closed shell, and so takes its place. No state with opposed spins and no net moment was sought.", "The following capture's numbers are only for information, and aren't settled, since the energy of one of its two charges isn't. At a charge of −3 the defect can capture a hole from the valence-band top, which frees 2.84 eV. The atoms then move, by 2.9 amu^½ Å in mass-weighted distance, and give 1.31 eV to phonons, so the emission peaks at 1.53 eV. Of that relaxation, 0.34 eV is the correction for the cell's size, mostly for the ions' polarisation beyond it. The motion and its forces are only those within the cell. By the forces that set off that motion, the phonons' mean energy is 65 meV, and so the Huang–Rhys factor is 20. That makes the band 0.69 eV wide at half its height in the cold, and 0.74 eV at 300 K. The two states' parabolas cross 0.45 eV up, which is the classical barrier to capture without light. Any error in HSE06's gap passes into these energies. This capture is at the level (−2/−3), 2.84 eV above the valence-band top and 2.62 eV below the conduction-band bottom. That isn't among the levels above, since the state at a charge of −3 seems to miss being stable by 0.29 eV (which isn't settled) where it comes nearest. In that state, one O atom nearby moves 1.4 Å, and then has 1 O at 1.47 Å.", "At a charge of −3 or above, the vacancy's holes can bond the anions around it in many ways. So further starting structures brought those anions together, or moved one towards the empty site. The most promising new structures, if any, were also relaxed in r²SCAN, and count where it finds them clearly lower. A still lower one isn't ruled out. At a charge of −5 the correction for the cell's size is 2.8 eV. It takes the charge as a point, and hasn't been tested here at so high a charge, so what rests on that state is less sure than usual.", "This method gives each carrier all of its band edge's move from r²SCAN to HSE06, or none of it, though a carrier may really take a part. Carriers that several atoms near the defect share are given none, which may leave the calculated state too low at a charge of +3, +2, 0 and −1. So the energy at a charge of +3 turns on that, and isn't settled. That leaves the list of stable charges and the level (+3/+2) unsettled.", "The closed shell at a charge of −3 came out unstable beside a stable open one, from whose structure it wasn't started. So a lower form or spin of it may have been missed, and its energy and levels aren't settled. That charge may be the lowest in mid-gap, so the energy there isn't settled. With the Fermi level at the conduction-band bottom, Y on Nb's site and a distant vacancy of Y together seem to cost less, so there this vacancy may turn into such a pair.", "These numbers aren't settled, and are only for information. The charges that came out stable are +3, +2, +1, 0, −1, −2 and −5. With the Fermi level at the valence-band top, the formation energy came out at 1.56 eV at a charge of +3 and 13.00 eV at −3.", "O₂ is taken as no richer than at 1000 K and 1 bar, and all else is at 0 K. With the Fermi level near enough to the conduction-band bottom its energy is below zero, so it would form until it had pushed the Fermi level back.", "The size correction reaches 2.8 eV, so the energy at a charge of −5 is less sure. The charge 0 is stable by only 0.09 eV, which is within this method's error, so it may not be stable at all. Its structure at a charge of +3 and +2 isn't described here, and may differ by bonds that are broken or made. Each charge's spin was chosen at a k-point that splits degenerate levels, and in PBEsol unless another came close there or a triplet was run as above, so a higher one may be the true one. Only the nearest neighbours are listed, so longer bonds may be left out. In such a compound of Nb, HSE06's gap may be too wide as well as too narrow, and the levels' depths err with it. The edges' error also passes into the formation energies of charged states, and of those with a shallow or localised carrier.", "Another form of this crystal is 3 meV per atom lower, so this one may be unstable to a distortion that this supercell can't hold.", "At one or more charges, the potentials at the distant atoms, on which the correction for the supercell's size is aligned, disagree among themselves. So that correction is unusually uncertain there, and the values that it's likeliest to spoil aren't given."]}, "run_times": {"this_property": ["Our DFT code, r²SCAN single point, 12 runs: from 5 s (12 atoms, 75 k-points) to 66 s (59 atoms, 1 k-point, spin-polarised, charged cell) on 4 vCPUs, summing to 5.8 min.", "Our DFT code, HSE06 single point with band energies (12 atoms, 32 k-points, bands at 3 k-points): 29 s on 16 vCPUs (AMD EPYC).", "Our DFT code, r²SCAN single point with band energies, 2 runs (12 atoms, 128 k-points): 8 s (bands at 4 k-points) and 14 s (bands at 15 k-points) on 4 vCPUs.", "Our DFT code, r²SCAN DFPT Γ-point phonons, permittivity and Born charges with their ground state (12 atoms, 75 k-points, further k-points of its own for the field's response): 14 s on 16 vCPUs (AMD EPYC).", "pydefect, finite-size charge corrections, 75 runs: 2 to 4 s each on 4 vCPUs, summing to 3.2 min.", "Our DFT code, r²SCAN relaxation of a supercell's atoms, to compare its spins, 2 runs (59 atoms, 1 k-point): 84 s (6 steps) and 3.5 min (spin-polarised, 7 steps) on 4 vCPUs (Intel Xeon).", "Its runs, timed or not, include those on the perfect crystal, and any on an element, but not those behind its hull of competing phases."]}}